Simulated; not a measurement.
{"formula": "Y3MnAlS7", "space_group": "P6_3", "property": "surface energy and band edges", "of": {"face": "(0 0 0 1)", "terminations": ["S, with 3 Y at 1.31 Å beneath it as cut", "Al, with Mn at 0.63 Å and 3 S at 0.96 Å beneath it as cut"]}, "method": {"name": "r²SCAN on a slab", "program": "dft"}, "notes": ["The cut isn't flat, but goes round some atoms.", "The Y–Mn pairs were taken for bonds by their distances alone. Here those atoms are at most weakly bonded to each other, so those pairs are better read as contacts.", "The slab's two sides differ, so its energy and stress are their means, and any pair of numbers is in the order of the terminations.", "The slab is bare and stoichiometric. A learned potential (PET-OMat) chose its cut.", "The remaining notes are on the crystal's structure and ground state.", "r²SCAN can choose the wrong magnetic order, or give one to a crystal that really has none."], "caution": "Some of these results are doubtful; see the notes after them.", "values": {"mean_surface_energy_J_per_m2": null, "ionisation_energy_eV": null, "electron_affinity_eV": null}, "structure": {"cell": {"a": 9.683, "c": 6.148}, "sites": [["Y", "6c", 0.1514, 0.3799, 0], ["Mn", "2a", 0, 0, 0.3217], ["Al", "2b", "1/3", "2/3", 0.4241], ["S", "2b", "1/3", "2/3", 0.7875], ["S", "6c", 0.0934, 0.5733, 0.2679], ["S", "6c", 0.1043, 0.2425, 0.5876]], "relaxed_in": "r²SCAN", "starting_structure": "a calculated one from the Materials Project", "slab": {"atoms": 72, "thickness_A": 18.4, "surface_cell": {"a": 9.68, "b": 9.68, "gamma": 120.0}}}, "ground_state": {"method": "r²SCAN", "program": "dft", "energy_above_hull_meV_per_atom": 12, "magnetic_order": "antiferromagnetic"}, "notes_on_the_results": {"notes": ["As cut, the slab has an electric field inside, from a polar cut or from charge that passes between its sides, and it wasn't relaxed. Another termination of this face needn't have one. Such a field tilts a slab's levels, and makes its energy depend on its thickness. So its figures are unreliable, and none is given as a value.", "The cut breaks 7.4 Y–S (2.79 to 2.99 Å), 3.7 Mn–S (2.61 Å), 3.7 Y–Mn (3.39 Å), 2.5 Al–S (2.23 Å) and 1.2 Mn–Mn (3.07 Å) bonds per nm², for the two new faces together.", "The remaining notes are on the crystal's structure and ground state.", "Without a U, the gap in r²SCAN of a compound with moments on an open d shell can be several times too narrow."], "on_the_method": {"known_error": "None applies, since it gives no value."}}, "run_times": {"this_property": ["The learned potential PET-OMat, first guess at the structure, which DFT may not use (24 atoms): 9 s on 4 vCPUs (AMD EPYC).", "The learned potential PET-OMat, screening and relaxations of candidate slabs, 5 runs: from 90 s (at most 96 atoms, 1 face) to 6.6 min (at most 96 atoms, 12 faces) on 16 vCPUs, summing to 16 min.", "r²SCAN relaxation in a fixed cell, 4 runs (spin-polarised, cell with vacuum): from 68 s (48 atoms, 6 k-points, 6 steps) to 4.9 min (144 atoms, 3 k-points, 7 steps) on 16 vCPUs (AMD EPYC), summing to 12 min.", "r²SCAN single point, 14 runs (spin-polarised): from 19 s (24 atoms, 36 k-points) to 7.8 min (120 atoms, 6 k-points, cell with vacuum) on 16 vCPUs (AMD EPYC), summing to 28 min.", "r²SCAN single point, 2 runs (120 atoms, 30 k-points, spin-polarised, cell with vacuum): 11 to 32 min each on 32 vCPUs.", "r²SCAN single point with band energies, 3 runs (spin-polarised): from 19 s (24 atoms, 36 k-points, bands at 1 k-point) to 8.9 min (144 atoms, 4 k-points, bands at 11 k-points, cell with vacuum) on 16 vCPUs (AMD EPYC), summing to 14 min.", "HSE06 single point with band energies (24 atoms, 36 k-points, bands at 3 k-points, spin-polarised): 2.5 min on 16 vCPUs (AMD EPYC).", "HSE06 single point (96 atoms, 2 k-points, spin-polarised, cell with vacuum): 64 min on 32 vCPUs (Intel Xeon).", "HSE06 single point (48 atoms, 4 k-points, spin-polarised, cell with vacuum): 54 min on 16 vCPUs (AMD EPYC).", "Together these used 91 vCPU-hours.", "These runs were for 5 cuts of its faces together."]}}